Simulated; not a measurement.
{"formula": "CaI2", "space_group": "P-3m1", "property": "relaxed structure and ground state", "method": {"name": "r²SCAN+rVV10", "program": "dft", "spin_orbit_shift_from": {"band gap": "r²SCAN+rVV10+SOC", "formation energy": "r²SCAN+rVV10+SOC"}, "in_general": "The crystal is relaxed with density functional theory in a plane-wave PAW code, using r²SCAN+rVV10, with spin. That is r²SCAN, a meta-GGA functional, with the nonlocal rVV10 term for dispersion forces. DFT starts from a learned potential's guess (PET-MAD or PET-OMat) where that lies near the starting structure, and from the starting structure too where the guess goes far. A few collinear magnetic orders are tried wherever a moment survives, and the relaxation keeps the starting symmetry unless such an order lowers it. All this is at 0 K, for perfectly ordered crystals, without zero-point energy, spin–orbit coupling or a Hubbard U."}, "values": {"volume_Å3_per_atom": 40.18, "density_g_per_cm3": 4.05, "formation_energy_eV_per_atom": -1.849, "cohesive_energy_eV_per_atom": 3.56, "band_gap_eV": 3.9, "least_direct_gap_eV": 4.68, "formation_energy_with_spin_orbit_eV_per_atom": -1.83, "band_gap_with_spin_orbit_eV": 3.62, "magnetic_order": "none"}, "structure": {"cell": {"a": 4.468, "c": 6.975}, "sites": [["Ca", "1a", 0, 0, 0], ["I", "2d", "1/3", "2/3", 0.254]], "relaxed_in": "r²SCAN+rVV10", "starting_structure": "a calculated one from the Materials Project", "before_relaxation": {"space_group": "P-3m1", "cell": {"a": 4.529, "c": 7.21}, "sites": [["Ca", "1a", 0, 0, 0], ["I", "2d", "1/3", "2/3", 0.2443]]}}, "measured": ["Measured at an unlisted temperature: a = 4.480 Å and c = 6.960 Å (Wyckoff, Crystal Structures, volume 1, 1963; COD 9009097). The relaxed volume is 0.3% smaller. Only the cell is compared, since that entry's coordinates are uncertain."], "notes_on_the_results": {"notes": ["Relaxed CaI₂: space group P-3m1, 3 atoms in the primitive cell, 40.18 Å³ per atom, 4.05 g/cm³", "Neighbours: Ca has 6 I at 3.13 Å [CaI₆ octahedron]. I has 3 Ca at 3.13 Å.", "The strongest bonds, judged by their lengths, form layers, and the shortest contact between those is I–I at 4.29 Å.", "Formation energy: −1.849 eV per atom, from fcc Ca (space group Fm-3m) and solid I₂ (space group Cmce).", "Magnetism: no moments survive from a start with parallel spins.", "Band gap (r²SCAN+rVV10): 3.90 eV, indirect, from Γ to M. The least direct gap is 4.68 eV, at a point near k = (0, 0.33, 0.17). Here k is in the reciprocal axes of the conventional cell.", "Band gap in r²SCAN+rVV10, with spin–orbit coupling: 3.62 eV, against 3.90 eV without it. With it the least direct gap is 4.45 eV.", "In r²SCAN+rVV10 the coupling raises the formation energy by 0.019 eV per atom, to −1.830."]}, "run_times": {"this_calculation": ["r²SCAN+rVV10 single point, 2 runs (3 atoms): 5 s (75 k-points) and 6 s (100 k-points, spin-polarised) on 4 vCPUs (Intel Xeon).", "r²SCAN+rVV10 relaxation, 2 runs (3 atoms): 9 s (100 k-points, 6 steps) and 15 s (450 k-points, 4 steps) on 4 vCPUs (AMD EPYC).", "r²SCAN+rVV10 single point with band energies, 2 runs (3 atoms, 100 k-points): 3 s (bands at 33 k-points) and 7 s (bands at 69 k-points) on 4 vCPUs.", "r²SCAN+rVV10+SOC single point with band energies (3 atoms, 75 k-points, bands at 9 k-points): 8 s on 4 vCPUs (Intel Xeon).", "r²SCAN+rVV10+SOC single point with band energies (3 atoms, 75 k-points, with a search for the band edges over many further k-points): 4 s on 16 vCPUs (AMD EPYC).", "Together these used 4.6 vCPU-minutes."]}}